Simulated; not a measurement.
{"formula": "Ba5Mg3", "space_group": "P4/mmm", "property": "magnetic moments under pressure", "method": {"name": "r²SCAN, from cells of slightly less and more volume with the shape and atoms relaxed, at 0 K", "program": "dft", "known_error": "In our tests of r²SCAN on three strongly magnetic metals, the net moment's fall with pressure was within 12% of the measured one in two of them, but three times too small in YFe₂, and in 29 crystals whose d ln m/d ln V was 1 or more, another meta-GGA found no magnetic order in half, and typically differed by a factor of two in the rest."}, "caution": "The crystal's structure or ground state is in some doubt; see the notes after the results.", "values": {"log_moment_slope_with_log_volume": 0.94, "hydrostatic_bulk_modulus_GPa": 12.7}, "structure": {"cell": {"a": 4.388, "c": 20.253}, "sites": [["Ba", "1a", 0, 0, 0], ["Ba", "2g", 0, 0, 0.2146], ["Ba", "2h", 0.5, 0.5, 0.3943], ["Mg", "1b", 0, 0, 0.5], ["Mg", "2h", 0.5, 0.5, 0.1079]], "relaxed_in": "r²SCAN", "starting_structure": "a calculated one from the Alexandria database"}, "ground_state": {"method": "r²SCAN", "program": "dft", "energy_above_hull_meV_per_atom": 8, "magnetic_order": "ferromagnetic", "kind_of_order_is_decided_in_this_method": false}, "notes_on_the_results": {"notes": ["With 2% less and more volume (steps of 0.02 in ln V), and the shape and atoms relaxed, in the same magnetic order, the pressure changes by +0.26 and −0.25 GPa, which is a bulk modulus of 12.7 GPa. Each 1% of volume changes a by 0.31% and c by 0.37%.", "The integral of the spin density's size, which is 0.24 μB per atom, changes by −2.04% when squeezed and by +1.72% when stretched, so d ln m/d ln V is 0.94. The net moment changes by +0.016 and −0.015 μB per formula unit.", "The remaining notes are on the crystal's structure and ground state.", "The magnetic order is undecided, since a rougher run with opposed spins, which are slight within the atomic spheres, ended near or below parallel spins and wasn't followed up. DFT often gives a metal weak moments that the real one lacks, so this one's may not be real."]}, "run_times": {"this_property": ["r²SCAN relaxation in a fixed cell, 5 runs (8 atoms, 256 k-points, spin-polarised): from 24 s (1 step) to 65 s (4 steps) on 16 vCPUs (AMD EPYC), summing to 3.4 min."]}}